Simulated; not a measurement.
{"material": "amorphous Si₆₀H₂₇N₁₃ at 1.966 g/cm³", "nominal_atomic_percent": {"H": 27.0, "N": 13.0, "Si": 60.0}, "how_its_cells_were_made": "Learned potentials (NEPs) cooled 6 melts of about 123 atoms (starting temperature 2700 to 3300 K) at 6 to 29 K/ps, at the stated density. Of several coolings of each, the amorphous one of lowest energy was annealed by the learned potential PET-MAD. The amorphous ones were 6 from NEP89. VASP, in r²SCAN+rVV10 without spin, then relaxed each glass's atoms at 0 K. Springs hindered gas molecules from forming while it was hot. The density is an input. So fast a quench leaves far more dangling bonds than a real film has, and the composition may really crystallise or unmix.", "cell": "Number 2 of 6. One cell's values scatter about the glass's.", "atoms_in_the_cell": {"H": 32, "N": 16, "Si": 72}, "structure": {"method": "A learned potential's quench, last relaxed in r²SCAN+rVV10 by our DFT code.", "cubic_cell_side_angstrom": 12.439, "positions_angstrom": {"H": [[4.08, 4.89, 5.08], [1.67, 7.88, 11.77], [7.81, 10.98, 2.85], [8.84, 6.27, 9.63], [7.48, 4.13, 10.29], [9.59, 9.89, 0.36], [9.66, 10.37, 4.12], [11.51, 2.15, 1.11], [7.6, 4.27, 1.78], [1.59, 5.19, 4.69], [12.34, 8.54, 0.61], [10.22, 4.04, 9.97], [10.74, 2.66, 5.12], [2.65, 10.55, 11.67], [11.85, 4.6, 0.96], [1.78, 9.46, 1.82], [9.52, 2.38, 2.52], [0.07, 11.65, 0.83], [1.45, 1.34, 0.93], [8.85, 1.59, 9.07], [7.96, 4.17, 5.71], [8.97, 6.1, 5.14], [9.44, 5.27, 7.29], [11.6, 5.53, 4.15], [8.82, 5.75, 0.65], [7.84, 3.69, 8.06], [7.28, 1.08, 1.81], [11.29, 5.78, 7.76], [8.41, 7.98, 8.07], [10.19, 12.4, 3.32], [2.08, 10.29, 9.66], [6.56, 7.12, 1.45]], "N": [[11.01, 8.28, 7.77], [9.5, 11.55, 10.79], [10.58, 7.93, 4.17], [8.74, 1.74, 10.07], [10.64, 0.04, 2.41], [2.73, 2.63, 5.66], [0.39, 7.16, 5.75], [6.15, 2.22, 9.12], [7.0, 12.01, 12.06], [9.28, 1.23, 0.19], [1.1, 4.68, 7.15], [6.66, 2.27, 11.95], [11.56, 1.02, 10.75], [3.11, 6.56, 6.32], [0.57, 7.33, 2.88], [11.84, 9.94, 2.73]], "Si": [[4.86, 8.83, 9.91], [2.7, 2.83, 11.02], [10.31, 9.36, 3.24], [6.24, 4.49, 2.33], [3.18, 2.63, 8.75], [9.18, 7.46, 10.47], [5.99, 6.7, 3.03], [9.12, 8.81, 1.3], [1.91, 6.39, 2.18], [3.15, 10.0, 6.16], [7.14, 8.74, 10.85], [1.53, 6.5, 12.33], [0.45, 8.8, 1.96], [5.47, 2.67, 3.64], [7.57, 1.06, 0.36], [2.08, 1.74, 2.22], [0.3, 2.32, 10.44], [5.31, 3.18, 7.84], [4.48, 6.07, 7.39], [5.33, 12.24, 11.36], [1.15, 0.14, 3.75], [9.42, 8.59, 7.14], [12.22, 12.33, 5.71], [6.83, 8.62, 0.78], [12.3, 1.56, 7.44], [9.72, 0.03, 6.05], [3.46, 0.41, 8.17], [0.16, 8.29, 7.07], [4.11, 10.23, 11.7], [0.11, 5.4, 8.44], [1.7, 3.04, 7.07], [5.63, 0.5, 9.12], [7.3, 12.32, 5.64], [12.11, 11.59, 2.27], [11.65, 4.33, 10.32], [4.77, 11.38, 2.83], [9.14, 7.58, 5.09], [3.2, 5.21, 11.35], [4.42, 4.27, 0.77], [6.83, 11.41, 7.79], [8.77, 3.99, 6.95], [3.67, 1.09, 5.9], [1.66, 11.43, 8.8], [5.1, 9.78, 7.69], [9.77, 6.81, 0.19], [10.29, 2.27, 6.5], [10.26, 1.51, 1.58], [7.28, 2.66, 10.37], [4.45, 1.18, 2.08], [4.87, 2.03, 12.31], [9.13, 10.87, 7.66], [7.04, 8.35, 4.42], [3.7, 7.9, 5.29], [1.56, 5.89, 6.0], [9.85, 0.84, 11.06], [10.53, 10.8, 9.54], [12.0, 6.96, 4.23], [7.92, 10.95, 11.11], [12.12, 0.1, 9.31], [11.2, 8.48, 9.52], [6.77, 10.79, 3.91], [3.55, 3.66, 4.45], [11.8, 5.61, 12.3], [5.78, 7.91, 6.39], [2.58, 4.09, 2.37], [3.53, 6.81, 9.54], [4.69, 9.46, 1.44], [0.91, 10.48, 6.76], [5.92, 1.84, 5.76], [3.86, 7.59, 2.89], [3.19, 11.67, 4.52], [1.1, 7.44, 9.07]]}}, "density": {"method": "It's an input.", "g_per_cm3": 1.97}, "pressure": {"method": "The static pressure at that density, in r²SCAN+rVV10 by our DFT code.", "known_error": "It was within 1.5 GPa of VASP's in 19 films. It depends on the quench, and isn't a prediction of a deposited film's stress.", "gpa": -1.5}, "thermal_conductivity": {"method": "Calculated by the harmonic theory of Allen and Feldman, in r²SCAN+rVV10 without spin, by our plane-wave PAW DFT code. That relaxed the cell's atoms again at its volume, to 0.003 eV/Å, and found its force constants by perturbation theory, at 500 eV and the k-point (¼, ¼, ¼). They were interpolated to 4×4×4 wavevectors. The long-ranged forces of the Born charges are left out in this cell, where the filled and empty levels at that k-point, which may be a defect's, lie within 0.5 eV, and the levels there are smeared by 0.05 eV. A mode's diffusivity sums its couplings to the others by the heat flux, and we gave that sum's delta function a Gaussian's standard deviation of 1.2 meV, which is four spacings of the lower half of the modes. The modes have Bose–Einstein statistics, and the structure is frozen at every temperature. Anharmonicity, the long free paths of sound waves, any electrons' heat and a film's interfaces are left out.", "known_error": "It failed its check, and can read far too low. For 17 films of silicon nitride, silicon and carbon at room temperature, it gave a median 0.7 of the measured value, and 0.4 to 1.0 for eight in ten. It told them apart no better than one constant does. Hydrogenated silicon came out at a third of the measured value, and a bulk diamond-like carbon at under a tenth. Three carbon films read 0.8 to 1.5 at room temperature, and 0.4 to 0.9 at 100 K.", "at_300_k_w_per_m_k": 0.519, "along_x_y_and_z_at_300_k_w_per_m_k": [0.57, 0.504, 0.481], "by_temperature_w_per_m_k": {"100 K": 0.316, "150 K": 0.41, "200 K": 0.464, "250 K": 0.497, "300 K": 0.519, "400 K": 0.543, "500 K": 0.556, "600 K": 0.563}}, "run_times": ["r²SCAN+rVV10 relaxation, perturbation theory and Allen–Feldman sums in our DFT code (120 atoms): 1,881 s on 16 vCPUs (AMD EPYC)."]}